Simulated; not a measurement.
{"formula": "LaPdAs", "space_group": "P-6m2", "property": "band gap", "method": {"name": "HSE06, without phonons or spin–orbit coupling", "program": "dft", "known_error": "In our tests HSE06 closed several narrow gaps, of up to 0.3 eV, and an optical one of 0.75 eV. A zero can also be false where the real crystal has a lower symmetry."}, "caution": "The crystal's structure or ground state is in some doubt; see the notes after the results.", "values": {"band_gap_eV": 0.0}, "structure": {"cell": {"a": 4.382, "c": 4.064}, "sites": [["La", "1a", 0, 0, 0], ["Pd", "1d", "1/3", "2/3", 0.5], ["As", "1f", "2/3", "1/3", 0.5]], "relaxed_in": "r²SCAN", "starting_structure": "a calculated one from the Alexandria database"}, "ground_state": {"method": "r²SCAN", "program": "dft", "energy_above_hull_meV_per_atom": 18, "band_gap_eV": 0.0, "magnetic_order": "none"}, "notes_on_the_results": {"notes": ["The remaining notes are on the crystal's structure and ground state.", "The crystal lies 18 meV per atom above another structure of this formula, one from the Materials Project in space group P6_3/mmc."]}, "run_times": {"this_property": ["HSE06 single point with band energies (3 atoms, 252 k-points, bands at 4 k-points): 8 s on 16 vCPUs (AMD EPYC)."]}}